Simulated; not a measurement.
{"formula": "BaSrCaWO6", "space_group": "Cm", "property": "piezoelectric response", "method": {"name": "r²SCAN, from the Berry phases and stresses of strained cells, the Born charges and the vibrations at Γ, at 0 K", "program": "dft", "known_error": "In our tests of r²SCAN on three crystals like wurtzite, d₃₃ was 2 to 20% from the measured one, and a soft crystal's coefficients, or those whose electrons' and atoms' parts largely cancel, can be much further off."}, "notes": ["The values leave out spin–orbit coupling.", "The remaining notes are on the crystal's structure and ground state.", "In a wide-gap oxide of Ti, V, Nb, Ta, Mo or W, the gap in r²SCAN is typically 0 to 15% below the measured edge of absorption, by our tests."], "caution": "Some of these results are doubtful; see the notes after them.", "structure": {"cell": {"a": 10.121, "b": 5.87, "c": 5.92, "beta": 125.15}, "sites": [["Ba", "2a", 0, 0, 0], ["Sr", "2a", 0.4975, 0, 0.4826], ["Ca", "2a", 0.2501, 0, 0.747], ["W", "2a", 0.7487, 0, 0.2472], ["O", "2a", 0.5236, 0, 0.9388], ["O", "2a", 0.976, 0, 0.5315], ["O", "4b", 0.2093, 0.2769, 0.4419], ["O", "4b", 0.2861, 0.2605, 0.0681]], "relaxed_in": "r²SCAN", "starting_structure": "a calculated one from the Materials Project"}, "values": {"largest_longitudinal_e_C_per_m2": null, "largest_longitudinal_d_pC_per_N": null, "largest_shear_d_pC_per_N": null, "size_of_hydrostatic_d_pC_per_N": null, "largest_longitudinal_g_mV_m_per_N": null, "largest_thickness_coupling_k2_percent": null, "largest_shear_thickness_coupling_k2_percent": null, "largest_clamped_film_e31f_C_per_m2": null, "largest_harvesting_figure_GPa": null, "e_C_per_m2": null, "d_pC_per_N": null}, "ground_state": {"method": "r²SCAN", "program": "dft", "energy_above_hull_meV_per_atom": 14, "magnetic_order": "none"}, "notes_on_the_results": {"notes": ["No reliable coefficients were found. The lowest vibration at Γ has a frequency of 7i cm⁻¹, which is within its error of zero, so the calculation can't tell whether the crystal would distort. That vibration's kinetic energy is 69% O and 28% Sr."]}, "run_times": {"this_property": ["r²SCAN DFPT Γ-point phonons, permittivity and Born charges with their ground state (10 atoms, 4×4×4 k-mesh, further k-points of its own for the field's response): 38 s on 16 vCPUs (Intel Xeon)."]}}